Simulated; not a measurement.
{"property": "hyperfine couplings of a paramagnetic defect, as ESR and ENDOR would see them", "host": "rutile SnO₂", "formula": "SnO2", "defect": "an interstitial O", "symbol": "O_i", "charge": 1, "spin_S": "1/2", "method": "Every coupling is calculated by DFT, and not measured, in the plane-wave PAW program VASP 6.6.1 (a patched build), with the tensors as in Szász, Hornos, Marsman and Gali (Phys. Rev. B 88, 075202). Each is under its method's name: the screened hybrid HSE06; DD-PBE0, an unscreened hybrid with a share of 1/ε∞ = 0.243 of exact exchange (with ε∞ from r²SCAN in our DFT code); the meta-GGA r²SCAN; or the GGA PBEsol. With less exact exchange a trapped carrier tends to spread further. The cell has 120 sites, on r²SCAN's lattice from our DFT code, with the Γ point alone, a cutoff of 400 eV and the PAW files O and Sn_d_GW. The starting structure and the spin came from an earlier search over sites, shapes and spins, in r²SCAN and HSE06 in our DFT code. HSE06 relaxed it at that spin, aiming at forces under 0.05 eV/Å. Each method was then made self-consistent at that one structure and spin, from HSE06's orbitals. The contact term includes VASP's perturbative term for the core's polarisation at O, which VASP finds with a GGA's potential in every method. It leaves out the frozen core's polarisation at Sn. The calculation is scalar-relativistic, with no spin–orbit coupling, and so has no g shift and no orbital term. It has no vibrations either. Nuclear spins, moments and abundances are from EasySpin's table, after Stone (IAEA INDC(NDS)-0658 and 0650).", "lab_check": "For nuclei other than transition-metal guests' own, the method passed its check against 73 measured couplings of 45 centres: HSE06's median error in a coupling's size was 7%, with 65 within 30%. DD-PBE0's was 7%, r²SCAN's 10% and PBEsol's 19%. HSE06's median error in 16 measured quadrupole couplings' sizes was 8%, and 58 of 71 centres had the point group of their source's model. Signs weren't checked, and many of the measured values were read from abstracts or from others' tables. Another 8 measured centres have no finished calculation.", "known_error": "In tests in HSE06 on a few centres, the largest coupling of the atom with the most spin changed by up to 7% in a cell twice as large (5 centres, in SiC, AlN, Si₃N₄ and HfO₂), by up to 3% with a higher cutoff and finer grids (9 centres), and by under 1% when relaxed further (10). In the first two of those tests, weaker couplings changed by up to 11% and 6%. All of those were at the Γ point. For five more centres in smaller cells of InGaZnO₄, In₂O₃ and ZnO, three of them at a mean-value point, the higher cutoff and finer grids changed none by over 4%. In narrower gaps the spin reaches further, and the errors are larger: for Se⁺ in Si, in PBEsol, 512 sites on a mesh changed the nearest Si's coupling by about 20%, and a weaker one by over a factor of two. Each PAW file was tested on a few small radicals or free ions, against all-electron X2C in PySCF in the same functional, with the coupling's operator by our own code. Each isotope below has VASP's error in a for the worst test with s-like spin, and for the worst with pure p or d spin, whose a comes from polarisation alone, where there was such a test. Those errors are percentages of the all-electron HSE06 value, and a positive one lies on the side away from zero. With p or d spin, much of r²SCAN's and PBEsol's difference from HSE06 in a is this error in the core's treatment, so b and the atoms' spins compare the functionals more fairly. The field gradients weren't tested in that way. Quadrupole couplings of B, Zn, Ga, Ge and In may be somewhat off. Searching 47 defects again, with three times the random moves, found a state that was over 0.1 eV lower at 5 of their 154 stable charges (3%), all in oxides.", "definitions": "Couplings are for H = S·A·I, with the state's whole spin S, and include the sign of the isotope's magnetic moment. The isotropic part a is the contact term. The axial part b is half of the dipolar principal value of largest size, so an axial tensor has a + 2b along its axis and a − b across it. At g = 2, 28.0 MHz splits a line by 1 mT. Vzz is the electric field gradient's principal value of largest size, and η is |Vxx − Vyy|/|Vzz|. In the methods other than HSE06, b and Vzz are from the principal values whose axes lie nearest to HSE06's. An atom's spin is the net spin, in electrons, of all the space that is nearer to it than to any other atom, so a vacancy's is shared among its neighbours. The parts by angular momentum are those within its PAW sphere, which misses much of a diffuse orbital and can take in some of a neighbour's. Places are in Å from the defect's middle. They and the axes are in the Cartesian frame of the primitive cell below. A small v is a vacancy.", "structure_in_HSE06": {"in_words": "One O lies 0.70 Å from a 3-fold site of O, with 1 O at 1.31 Å and 2 Sn at 2.09 to 2.34 Å. Of the host's other atoms, these have drawn apart: Sn–O from 2.07 to 2.90 Å.", "atoms_as_element_x_y_z_spin": ["O 0.24 -0.21 -0.57 0.48", "O -0.24 0.21 0.57 0.46", "Sn 1.21 1.24 -1.73 0.00", "Sn -1.59 -1.55 0.03 0.00", "O -0.58 -2.39 -1.57 0.00", "O 2.56 -0.32 -1.61 0.01", "O 0.14 0.15 -3.17 0.01", "O -2.30 -0.44 -1.54 0.00", "O 1.92 1.98 0.03 0.00"]}, "spin_on_all_atoms_by_element": {"HSE06": {"O": 1.0, "Sn": 0.0}, "DD-PBE0": {"O": 1.0, "Sn": 0.0}, "r²SCAN": {"O": 1.0, "Sn": 0.0}, "PBEsol": {"O": 1.0, "Sn": 0.0}}, "isotopes": {"¹⁷O": {"I": "5/2", "γ/2π_MHz/T": -5.774, "Q_barn": -0.0256, "natural_abundance_percent": 0.038, "tests_on_radicals": {"with s-like spin": {"all_electron_a_in_HSE06_MHz": -275, "VASP's_error_percent": {"HSE06": 3, "r²SCAN": 15, "PBEsol": 6}}, "with pure p spin": {"all_electron_a_in_HSE06_MHz": -58.8, "VASP's_error_percent": {"HSE06": 5, "r²SCAN": 69, "PBEsol": 19}}, "VASP's_error_in_b_in_HSE06_percent": 2}}, "¹¹⁹Sn": {"I": "1/2", "γ/2π_MHz/T": -15.966, "natural_abundance_percent": 8.59, "tests_on_radicals": {"with s-like spin": {"all_electron_a_in_HSE06_MHz": -4108, "VASP's_error_percent": {"HSE06": -2, "r²SCAN": -3, "PBEsol": 4}}, "with pure p spin": {"all_electron_a_in_HSE06_MHz": -1134, "VASP's_error_percent": {"HSE06": -9, "r²SCAN": -22, "PBEsol": 8}}, "VASP's_error_in_b_in_HSE06_percent": 0}}}, "about_the_shells": "No symmetry was imposed on the runs. The approximate point group has those of the crystal's operations that keep the nearby atoms within 0.07 Å (0.2 Å in a flexible network, if its bonds match), and the main spins and their couplings within 15%, in HSE06 or on a mesh if one was run. Spins and tensors are averaged over it, since the supercell and its k-point often have less symmetry than the defect. Where they split like nuclei by more than that, the group found is too low. A shell is the nuclei of one element that lie about as far from the defect's middle and whose principal values match within about 5% of the largest, by symmetry or by chance. Its values are their mean, and its place, neighbours and axis are those of one of them. Only the defect's own atoms, those with the most spin and the most strongly coupled are given, and none that lies nearly as close to the defect's image in the next cell. The values are for one frozen structure, whose spin can be gathered on fewer atoms than ESR finds. A real centre that hops or tunnels between like distortions shows their average, and one on another of the host's sites may differ.", "approximate_point_group": "C1", "shells": [{"nucleus": "¹⁷O", "count": 2, "role": "the defect's own and the one with the most spin in HSE06", "place_Å": "0.24 -0.21 -0.57", "neighbours": "1 O at 1.31 Å and 2 Sn at 2.09 to 2.34 Å", "spin_on_each_atom": {"HSE06": 0.466, "DD-PBE0": 0.466, "r²SCAN": 0.438, "PBEsol": 0.407}, "spin_in_its_sphere_in_HSE06": {"s": 0.008, "p": 0.393}, "isotropic_a_MHz": {"HSE06": -43.2, "DD-PBE0": -42.2, "r²SCAN": -61.8, "PBEsol": -20.9}, "core's_part_of_a_in_HSE06_MHz": 69.2, "axial_b_MHz": {"HSE06": -84.2, "DD-PBE0": -84.1, "r²SCAN": -79.3, "PBEsol": -70.9}, "principal_values_in_HSE06_MHz": [-212, 43.0, 39.0], "axis_of_b_in_HSE06": "0.68 -0.60 0.42", "quadrupole_coupling_eQVzz/h_MHz": {"HSE06": -13.5, "DD-PBE0": -13.5, "r²SCAN": -13.7, "PBEsol": -13.2}, "η_in_HSE06": 0.91}, {"nucleus": "¹¹⁹Sn", "count": 1, "place_Å": "1.21 1.24 -1.73", "from_the_nearest_atom_with_the_most_spin_Å": 2.09, "neighbours": "6 O at 1.96 to 2.10 Å", "spin_on_each_atom": {"HSE06": 0.0, "DD-PBE0": 0.0, "r²SCAN": 0.0, "PBEsol": 0.001}, "spin_in_its_sphere_in_HSE06": {"s": -0.001, "p": -0.001, "d": 0.002, "f": 0.001}, "isotropic_a_MHz": {"HSE06": 40.5, "DD-PBE0": 39.3, "r²SCAN": 52.0, "PBEsol": 12.2}, "axial_b_MHz": {"HSE06": -3.05, "DD-PBE0": -3.09, "r²SCAN": -2.38, "PBEsol": -3.1}, "principal_values_in_HSE06_MHz": [44.2, 42.9, 34.4], "axis_of_b_in_HSE06": "-0.56 -0.41 0.72"}, {"nucleus": "¹¹⁹Sn", "count": 1, "place_Å": "1.17 1.24 1.76", "from_the_nearest_atom_with_the_most_spin_Å": 2.11, "neighbours": "6 O at 1.96 to 2.11 Å", "spin_on_each_atom": {"HSE06": 0.0, "DD-PBE0": 0.0, "r²SCAN": 0.0, "PBEsol": 0.001}, "spin_in_its_sphere_in_HSE06": {"s": -0.001, "p": -0.001, "d": 0.002, "f": 0.001}, "isotropic_a_MHz": {"HSE06": 34.0, "DD-PBE0": 32.8, "r²SCAN": 46.5, "PBEsol": 10.9}, "axial_b_MHz": {"HSE06": -2.7, "DD-PBE0": -2.74, "r²SCAN": -2.16, "PBEsol": -2.97}, "principal_values_in_HSE06_MHz": [37.1, 36.3, 28.6], "axis_of_b_in_HSE06": "0.34 0.60 0.72"}, {"nucleus": "¹⁷O", "count": 1, "place_Å": "0.14 0.15 -3.17", "from_the_nearest_atom_with_the_most_spin_Å": 2.63, "neighbours": "3 Sn at 2.05 to 2.11 Å", "spin_on_each_atom": {"HSE06": 0.014, "DD-PBE0": 0.014, "r²SCAN": 0.019, "PBEsol": 0.022}, "spin_in_its_sphere_in_HSE06": {"s": 0.001, "p": 0.012}, "isotropic_a_MHz": {"HSE06": -4.82, "DD-PBE0": -4.82, "r²SCAN": -5.94, "PBEsol": -5.13}, "core's_part_of_a_in_HSE06_MHz": 1.95, "axial_b_MHz": {"HSE06": -2.67, "DD-PBE0": -2.68, "r²SCAN": -3.4, "PBEsol": -3.65}, "principal_values_in_HSE06_MHz": [-10.2, -2.2, -2.09], "axis_of_b_in_HSE06": "0.07 0.17 0.98", "quadrupole_coupling_eQVzz/h_MHz": {"HSE06": 6.74, "DD-PBE0": 6.73, "r²SCAN": 6.52, "PBEsol": 6.66}, "η_in_HSE06": 0.34}, {"nucleus": "¹¹⁹Sn", "count": 1, "place_Å": "-1.59 -1.55 0.03", "from_the_nearest_atom_with_the_most_spin_Å": 2.28, "neighbours": "7 O at 1.94 to 2.34 Å", "spin_on_each_atom": {"HSE06": -0.002, "DD-PBE0": -0.002, "r²SCAN": -0.002, "PBEsol": -0.002}, "spin_in_its_sphere_in_HSE06": {"p": -0.001, "d": -0.002, "f": -0.001}, "isotropic_a_MHz": {"HSE06": -7.86, "DD-PBE0": -7.44, "r²SCAN": -16.5, "PBEsol": 3.29}, "axial_b_MHz": {"HSE06": 0.4, "DD-PBE0": 0.38, "r²SCAN": 0.47, "PBEsol": 0.39}, "principal_values_in_HSE06_MHz": [-8.39, -8.13, -7.07], "axis_of_b_in_HSE06": "0.50 0.58 0.64"}, {"nucleus": "¹⁷O", "count": 1, "place_Å": "0.10 0.17 3.22", "from_the_nearest_atom_with_the_most_spin_Å": 2.67, "neighbours": "3 Sn at 2.05 to 2.10 Å", "spin_on_each_atom": {"HSE06": 0.011, "DD-PBE0": 0.011, "r²SCAN": 0.014, "PBEsol": 0.017}, "spin_in_its_sphere_in_HSE06": {"s": 0.001, "p": 0.009}, "isotropic_a_MHz": {"HSE06": -3.6, "DD-PBE0": -3.61, "r²SCAN": -4.36, "PBEsol": -3.76}, "core's_part_of_a_in_HSE06_MHz": 1.52, "axial_b_MHz": {"HSE06": -2.14, "DD-PBE0": -2.14, "r²SCAN": -2.67, "PBEsol": -2.85}, "principal_values_in_HSE06_MHz": [-7.89, -1.51, -1.41], "axis_of_b_in_HSE06": "-0.18 -0.05 0.98", "quadrupole_coupling_eQVzz/h_MHz": {"HSE06": 6.74, "DD-PBE0": 6.72, "r²SCAN": 6.51, "PBEsol": 6.64}, "η_in_HSE06": 0.32}, {"nucleus": "¹¹⁹Sn", "count": 1, "place_Å": "3.41 -1.32 -3.19", "from_the_nearest_atom_with_the_most_spin_Å": 4.27, "neighbours": "6 O at 2.06 to 2.07 Å", "spin_on_each_atom": {"HSE06": 0.0, "DD-PBE0": 0.0, "r²SCAN": 0.0, "PBEsol": 0.0}, "isotropic_a_MHz": {"HSE06": 6.57, "DD-PBE0": 6.72, "r²SCAN": 12.2, "PBEsol": 13.4}, "axial_b_MHz": {"HSE06": -0.32, "DD-PBE0": -0.32, "r²SCAN": -0.27, "PBEsol": -0.28}, "principal_values_in_HSE06_MHz": [6.9, 6.87, 5.94], "axis_of_b_in_HSE06": "-0.65 0.34 0.68"}, {"nucleus": "¹¹⁹Sn", "count": 1, "place_Å": "3.41 -1.30 0.01", "from_the_nearest_atom_with_the_most_spin_Å": 3.41, "neighbours": "6 O at 2.04 to 2.09 Å", "spin_on_each_atom": {"HSE06": 0.0, "DD-PBE0": 0.0, "r²SCAN": 0.0, "PBEsol": 0.0}, "isotropic_a_MHz": {"HSE06": -5.13, "DD-PBE0": -5.11, "r²SCAN": -5.16, "PBEsol": -7.09}, "axial_b_MHz": {"HSE06": -0.7, "DD-PBE0": -0.7, "r²SCAN": -0.74, "PBEsol": -0.76}, "principal_values_in_HSE06_MHz": [-6.53, -4.52, -4.34], "axis_of_b_in_HSE06": "0.90 -0.40 -0.14"}], "agreement_between_methods": {"about": "Each is against HSE06. The overlap is 1 − Σ|s − s′|/Σ(|s| + |s′|) over all atoms, and is 1 where their spins are the same. The counts and the mean are over the shells above that have a principal value of 5 MHz or more in HSE06, and the mean is of the changes' sizes, in the principal value whose axis lies nearest to that of HSE06's largest. DD-PBE0 has nearly HSE06's share of exact exchange in this host, so their agreement is little test.", "DD-PBE0": {"overlap_of_the_atoms'_spins": 1.0, "shells_with_the_same_sign_of_a": "8 of 8", "same_strongest_shell": true, "mean_change_in_the_largest_principal_value_percent": 2}, "r²SCAN": {"overlap_of_the_atoms'_spins": 0.94, "shells_with_the_same_sign_of_a": "8 of 8", "same_strongest_shell": true, "mean_change_in_the_largest_principal_value_percent": 37}, "PBEsol": {"overlap_of_the_atoms'_spins": 0.88, "shells_with_the_same_sign_of_a": "7 of 8", "same_strongest_shell": true, "mean_change_in_the_largest_principal_value_percent": 57}}, "host_crystal": {"space_group": "P4_2/mnm", "primitive_cell_Å": ["0.0000 0.0000 3.2007", "4.7596 0.0000 0.0000", "0.0000 4.7596 0.0000"], "supercell_matrix": [[-2, 2, -1], [2, -1, -2], [-2, -2, 1]], "nearest_image_Å": 12.4}, "run_times": ["a rough start in PBEsol or PBEsol+U, an HSE06 relaxation, and the couplings in HSE06 and then in the three other methods, in VASP (121 atoms): 8,360 s on 16 vCPUs (AMD EPYC)."]}